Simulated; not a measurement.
{"material": "amorphous SiO₂/largely crystalline HfO₂ with an oxide layer of 75% B and 25% Sn", "family": "dipole layers between amorphous silica and largely crystalline hafnia", "design": {"dopant": "Sn", "codopant": "B", "share": 75}, "added_cations_1e14_per_cm2": {"B": 5.44, "Sn": 1.81}, "method": "Learned potentials made this structure. NEP89 quenched the two films, and PET-MAD relaxed them, and then, with every mass set to 25 u, melted the middle of the stack at 5000 K, held it at 3200 K for 4.5 ps, cooled it to 1400 K in 9 ps and then to 100 K, and relaxed it. r²SCAN at 500 eV (PAW, Γ point, dipole correction) then relaxed it for up to 12 steps, towards 0.12 eV/Å. Atoms tagged 0 stayed where the potentials put them, and those tagged 2 moved as one body. The undoped stacks' and crystalline oxides' values were calculated beforehand in the DFT code, with the same PAW files. A threshold shift is the vacuum step of a blank, which is the same stack with a layer of HfO₂, less this stack's.", "check_against_measurements": "This method missed its check: for six elements, differences between mean shifts were 0.32 V off, where 0.25 was allowed and predicting no change gives 0.44. That supports a large change's direction, and not its size. The other quantities are unchecked. No measured shift was compared for B. No measured shift was compared for Sn.", "limits": "There is no silicon channel, gate metal or fixed charge, and the layer was put at the interface by hand. The potentials have no explicit long-range electrostatics. PET-MAD's energies favour large dipoles more than r²SCAN's do, so it probably exaggerates differences between layers. The slab's free faces can set its gap. The melt's height is fixed by an assumed volume for each oxide, which the added thickness mostly repeats.", "note": "This is one small glass. Its step scatters from glass to glass by 0.6 to 1.2 V, depending on the layer, so only the mean of many is a prediction. A state's shares are as the DFT code divides it among the atoms, and another division would give other shares.", "zero_of_the_shifts": "The blank only adds HfO₂ to HfO₂, which should shift nothing, yet its vacuum step lies 0.26 ± 0.05 V from that of the stack with no layer, for an unknown cause. So the zero of these shifts is unsure by about that much, and those from the blank were mostly more negative than the measured ones. This layer's mean shift is negative from the blank and positive from the stack with no layer, so the calculation doesn't show which way it moves a threshold.", "threshold_shift_of_all_cells_V": {"mean": -0.013, "standard_error": 0.08, "cells": 111, "mean_from_the_stack_with_no_layer": 0.24}, "r2SCAN": {"vacuum_step_hafnia_less_silica_eV": -2.978, "slab_gap_eV": 3.212, "highest_filled_state_shares": {"O": 0.95, "Si": 0.03, "Hf": 0.01, "B": 0.01, "Sn": 0.01}, "lowest_empty_state_shares": {"O": 0.39, "Si": 0.0, "Hf": 0.6, "B": 0.0, "Sn": 0.0}, "threshold_shift_V": 1.282, "largest_force_left_eV_per_angstrom": 0.687, "dopants": {"B": {"effective_coordination_number": 2.97, "oxygen_bond_angstrom": 1.369, "share_of_its_oxygens_on_Si": 0.41, "share_of_its_oxygens_on_Hf": 0.53}, "Sn": {"effective_coordination_number": 4.76, "oxygen_bond_angstrom": 2.003, "share_of_its_oxygens_on_Si": 0.56, "share_of_its_oxygens_on_Hf": 0.33}}, "Si_O_Si_bridges": 40, "oxygens_on_one_Si": 16, "O_O_bonds": 0}, "structure_from_the_learned_potentials": {"cell_angstrom": [10.5, 10.5, 29.0], "elements": "O O O O O Si Si O O O O O O O Si O O Si O O O Si Si Si Si O O Si O O O Si O Si O O O O O O O Si O O O Si O Si O O Si Si O O Si O Si O O Si Si O O O Si O Si O O Si O Si O O O O Hf Hf O Hf Hf O O O O O O O O Hf O O Hf Hf O Hf O Hf Hf O O O Hf O Hf Hf O Hf O Hf O O O O Hf O Hf Hf O Hf O Hf O Hf O O O O O O O O O O O O O O O Hf Hf Hf O O O O O O O O B B O O B B Sn Sn O O O B O B O", "tags": "000100001100000111100001011101001111100100100110101111101101001110011110211212212211111222212122211111211222112122121222111211122212112221212112111111111111111111111", "positions_angstrom": [[8.595, 2.858, 5.229], [7.49, 2.323, 7.54], [4.572, 2.184, 7.824], [1.369, 5.018, 12.45], [8.938, 7.068, 8.481], [7.246, 3.088, 6.131], [4.482, 1.883, 6.235], [7.182, 4.684, 6.413], [0.811, 0.571, 19.472], [2.675, 1.367, 9.174], [0.291, 10.341, 7.894], [3.583, 8.041, 5.778], [9.866, 8.601, 6.188], [5.073, 6.066, 6.342], [10.054, 2.414, 5.832], [10.264, 7.054, 11.532], [8.829, 8.875, 12.668], [3.775, 2.626, 9.213], [3.426, 4.227, 9.544], [5.875, 2.416, 5.551], [7.478, 7.368, 6.379], [3.532, 6.531, 6.382], [8.811, 2.454, 8.462], [3.366, 8.228, 16.265], [6.568, 6.095, 6.916], [9.111, 3.716, 9.411], [2.273, 9.567, 10.423], [1.71, 0.62, 13.467], [2.935, 6.519, 7.902], [6.027, 0.402, 11.529], [10.207, 0.818, 5.494], [3.209, 9.513, 6.365], [0.266, 0.854, 12.805], [8.04, 9.944, 13.537], [2.406, 7.343, 11.833], [9.098, 3.702, 12.166], [8.989, 1.131, 9.368], [2.65, 5.409, 5.568], [6.499, 6.269, 8.537], [4.639, 2.334, 10.526], [4.184, 0.282, 5.99], [2.167, 3.931, 6.109], [1.323, 5.849, 9.903], [8.343, 9.506, 8.007], [10.048, 2.59, 7.442], [7.744, 6.602, 9.545], [5.916, 2.726, 12.828], [9.527, 10.202, 8.904], [7.77, 5.398, 10.624], [0.786, 3.398, 5.405], [1.211, 6.294, 11.486], [2.86, 8.883, 11.779], [9.892, 9.347, 10.222], [6.542, 9.526, 13.942], [9.222, 8.273, 11.237], [2.064, 4.099, 7.743], [3.146, 10.292, 9.272], [2.689, 1.828, 13.015], [1.741, 9.798, 5.77], [8.286, 3.882, 10.796], [8.673, 8.107, 7.212], [3.147, 9.31, 7.967], [8.884, 9.892, 15.05], [6.554, 9.907, 16.505], [5.59, 9.904, 15.205], [3.262, 2.797, 5.704], [2.335, 5.307, 8.814], [7.782, 7.856, 10.57], [4.883, 0.872, 15.178], [5.94, 2.025, 11.39], [8.081, 0.933, 13.0], [0.245, 10.005, 6.304], [3.95, 2.802, 23.704], [9.482, 4.288, 18.187], [5.764, 3.712, 14.9], [1.508, 2.801, 23.764], [4.989, 2.533, 16.23], [2.658, 4.55, 23.339], [9.158, 8.05, 21.75], [8.15, 0.621, 16.706], [0.069, 6.3, 22.24], [9.199, 9.805, 23.7], [4.987, 6.358, 20.082], [10.352, 6.037, 20.026], [2.517, 9.524, 19.518], [5.196, 2.849, 20.137], [9.463, 5.264, 15.662], [9.198, 2.804, 23.703], [6.757, 2.802, 23.757], [2.657, 1.05, 23.338], [6.438, 1.053, 21.939], [2.5, 3.178, 19.542], [7.904, 4.552, 23.331], [0.912, 4.519, 19.076], [1.508, 9.798, 23.763], [0.071, 2.802, 22.234], [9.16, 1.058, 21.746], [9.99, 3.457, 16.268], [9.372, 1.428, 19.5], [2.212, 9.344, 16.515], [9.715, 1.725, 17.584], [0.509, 3.251, 14.458], [2.657, 8.049, 23.34], [2.268, 9.659, 13.064], [9.411, 7.598, 18.838], [5.319, 6.302, 22.23], [6.434, 4.553, 21.94], [7.904, 8.051, 23.332], [8.727, 2.171, 15.31], [4.156, 4.536, 19.609], [3.91, 1.053, 21.752], [9.466, 7.592, 15.332], [6.758, 6.303, 23.756], [3.951, 9.805, 23.71], [6.196, 1.29, 19.195], [3.909, 8.056, 21.753], [4.23, 8.242, 19.599], [7.907, 1.053, 23.33], [1.186, 1.051, 21.948], [0.073, 9.8, 22.233], [7.752, 2.713, 19.765], [8.454, 4.638, 19.794], [2.612, 5.655, 18.791], [5.32, 2.802, 22.231], [4.45, 8.756, 15.214], [10.321, 6.71, 17.367], [7.91, 0.199, 18.891], [1.184, 4.553, 21.953], [1.51, 6.3, 23.771], [3.953, 6.302, 23.707], [0.128, 8.927, 19.785], [6.758, 9.803, 23.758], [3.183, 3.529, 15.496], [2.774, 6.79, 15.809], [9.155, 4.558, 21.748], [3.906, 4.556, 21.75], [9.199, 6.301, 23.711], [5.316, 9.846, 20.016], [1.186, 8.046, 21.951], [2.985, 5.072, 16.724], [5.319, 9.803, 22.234], [2.811, 1.248, 19.114], [10.412, 3.065, 20.18], [6.435, 8.053, 21.941], [1.518, 0.62, 15.093], [4.122, 7.963, 17.695], [4.479, 9.092, 11.787], [9.148, 9.092, 17.211], [4.499, 1.262, 18.121], [4.206, 4.364, 13.16], [5.098, 10.05, 11.017], [5.274, 3.643, 13.606], [7.163, 2.734, 10.617], [7.852, 6.436, 19.219], [9.76, 6.479, 16.109], [9.209, 8.793, 15.872], [9.503, 2.233, 13.386], [2.368, 3.695, 13.544], [2.108, 1.092, 17.297], [6.734, 2.016, 17.302], [4.601, 4.23, 17.649], [1.156, 9.745, 19.519], [1.259, 4.142, 17.131], [1.982, 0.192, 16.284], [4.711, 10.226, 9.719]]}, "structure_after_r2SCAN": {"cell_angstrom": [10.5, 10.5, 29.0], "elements": "O O O O O Si Si O O O O O O O Si O O Si O O O Si Si Si Si O O Si O O O Si O Si O O O O O O O Si O O O Si O Si O O Si Si O O Si O Si O O Si Si O O O Si O Si O O Si O Si O O O O Hf Hf O Hf Hf O O O O O O O O Hf O O Hf Hf O Hf O Hf Hf O O O Hf O Hf Hf O Hf O Hf O O O O Hf O Hf Hf O Hf O Hf O Hf O O O O O O O O O O O O O O O Hf Hf Hf O O O O O O O O B B O O B B Sn Sn O O O B O B O", "tags": "000100001100000111100001011101001111100100100110101111101101001110011110211212212211111222212122211111211222112122121222111211122212112221212112111111111111111111111", "positions_angstrom": [[8.595, 2.858, 5.229], [7.49, 2.323, 7.54], [4.572, 2.184, 7.824], [1.317, 5.171, 12.492], [8.938, 7.068, 8.481], [7.246, 3.088, 6.131], [4.482, 1.883, 6.235], [7.182, 4.684, 6.413], [0.506, 0.449, 19.975], [2.669, 1.378, 9.157], [0.291, 10.341, 7.894], [3.583, 8.041, 5.778], [9.866, 8.601, 6.188], [5.073, 6.066, 6.342], [10.054, 2.414, 5.832], [10.204, 7.155, 11.573], [8.686, 9.059, 12.649], [3.764, 2.636, 9.198], [3.408, 4.234, 9.554], [5.875, 2.416, 5.551], [7.478, 7.368, 6.379], [3.532, 6.531, 6.382], [8.811, 2.454, 8.462], [3.337, 8.598, 16.374], [6.568, 6.095, 6.916], [9.102, 3.724, 9.407], [2.247, 9.66, 10.463], [1.703, 0.8, 13.61], [2.935, 6.519, 7.902], [6.007, 0.485, 11.562], [10.207, 0.818, 5.494], [3.209, 9.513, 6.365], [0.212, 0.983, 13.056], [7.96, 10.184, 13.515], [2.32, 7.497, 11.914], [9.143, 3.812, 12.145], [8.984, 1.134, 9.369], [2.65, 5.409, 5.568], [6.499, 6.269, 8.537], [4.622, 2.358, 10.523], [4.184, 0.282, 5.99], [2.167, 3.931, 6.109], [1.361, 5.919, 9.932], [8.343, 9.506, 8.007], [10.048, 2.59, 7.442], [7.735, 6.642, 9.538], [5.832, 2.846, 12.838], [9.527, 10.202, 8.904], [7.796, 5.455, 10.625], [0.786, 3.398, 5.405], [1.171, 6.424, 11.49], [2.791, 9.035, 11.858], [9.876, 9.384, 10.246], [6.461, 9.849, 14.009], [9.147, 8.361, 11.263], [2.064, 4.099, 7.743], [3.138, 10.304, 9.27], [2.631, 2.014, 13.08], [1.741, 9.798, 5.77], [8.296, 3.94, 10.787], [8.673, 8.107, 7.212], [3.147, 9.31, 7.967], [8.789, 10.172, 15.044], [6.505, 10.279, 16.573], [5.541, 10.293, 15.266], [3.262, 2.797, 5.704], [2.335, 5.307, 8.814], [7.74, 7.908, 10.561], [4.869, 1.275, 15.279], [5.916, 2.108, 11.409], [8.05, 1.175, 12.992], [0.245, 10.005, 6.304], [4.024, 3.407, 23.759], [9.455, 4.623, 18.228], [5.761, 4.011, 14.837], [1.582, 3.406, 23.82], [5.004, 2.97, 16.25], [2.731, 5.156, 23.394], [9.231, 8.655, 21.806], [8.12, 0.947, 16.783], [0.143, 6.905, 22.296], [9.272, 10.411, 23.756], [4.989, 6.893, 20.144], [10.325, 6.392, 20.005], [2.625, 10.014, 19.717], [5.309, 3.485, 20.199], [9.167, 5.455, 15.622], [9.271, 3.41, 23.758], [6.83, 3.408, 23.813], [2.73, 1.655, 23.393], [6.511, 1.658, 21.995], [2.526, 3.634, 19.653], [7.977, 5.157, 23.387], [0.91, 4.911, 19.078], [1.582, 10.404, 23.818], [0.145, 3.407, 22.29], [9.234, 1.664, 21.802], [9.931, 3.763, 16.32], [9.368, 1.825, 19.589], [2.1, 9.603, 16.685], [9.717, 2.051, 17.664], [0.469, 3.504, 14.54], [2.73, 8.654, 23.396], [2.216, 9.839, 13.153], [9.466, 7.908, 18.668], [5.393, 6.908, 22.286], [6.507, 5.158, 21.996], [7.978, 8.657, 23.388], [8.682, 2.423, 15.378], [4.153, 5.05, 19.632], [3.983, 1.658, 21.808], [8.972, 7.806, 15.333], [6.831, 6.908, 23.811], [4.024, 10.41, 23.765], [6.19, 1.818, 19.286], [3.982, 8.662, 21.809], [4.355, 8.787, 19.662], [7.98, 1.658, 23.385], [1.259, 1.657, 22.004], [0.146, 10.405, 22.289], [7.796, 3.134, 19.867], [8.478, 5.093, 19.848], [2.581, 6.05, 18.753], [5.393, 3.407, 22.287], [4.355, 9.204, 15.307], [10.193, 6.951, 17.176], [7.888, 0.637, 18.969], [1.257, 5.158, 22.008], [1.584, 6.905, 23.826], [4.027, 6.908, 23.762], [0.649, 8.701, 19.266], [6.832, 10.408, 23.814], [3.166, 3.838, 15.542], [2.829, 7.148, 15.872], [9.228, 5.164, 21.803], [3.98, 5.162, 21.806], [9.272, 6.907, 23.767], [5.416, 10.405, 20.105], [1.259, 8.652, 22.007], [2.946, 5.416, 16.738], [5.392, 10.408, 22.29], [2.694, 1.645, 19.302], [10.481, 3.463, 20.231], [6.509, 8.659, 21.997], [1.628, 0.931, 15.256], [4.134, 8.43, 17.79], [4.409, 9.238, 11.894], [9.068, 9.396, 17.191], [4.354, 1.793, 18.362], [4.142, 4.525, 13.119], [5.06, 10.129, 11.068], [5.23, 3.828, 13.553], [7.152, 2.812, 10.664], [7.851, 6.834, 19.218], [9.442, 6.694, 16.019], [8.98, 9.054, 15.852], [9.479, 2.436, 13.463], [2.326, 3.885, 13.582], [1.852, 1.271, 17.597], [6.684, 2.391, 17.381], [4.594, 4.674, 17.663], [1.247, 9.818, 19.599], [1.218, 4.473, 17.138], [1.877, 0.446, 16.484], [4.694, 10.229, 9.758]]}, "run_times": ["melt and quench of 2 cells with the learned potential PET-MAD, 64 runs (165 atoms): 3,891 to 7,274 s each on 4 vCPUs (AMD EPYC).", "r²SCAN relaxation, 127 runs (165 atoms): 132 to 909 s each on 16 vCPUs (AMD EPYC, Intel Xeon).", "HSE06 single point, 4 runs (165 atoms): 714 to 772 s each on 16 vCPUs (Intel Xeon)."]}